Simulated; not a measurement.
{"formula": "RbCe(SO4)2·H2O", "space_group": "P2_1/c", "property": "effective masses", "method": {"name": "r²SCAN+U without spin–orbit coupling or phonons, as the bare bands' conductivity masses, averaged over each edge's carriers at 300 K", "program": "The DFT code and BoltzTraP2 26.3.1"}, "notes": ["A carrier's mass is the harmonic mean over directions.", "The distance to the next band is the least at one k-point, among the states within 0.1 eV of the edge.", "A density-of-states mass is that of one band with both spins which would hold as many carriers.", "The moments are held in their order, which a real crystal may have lost at 300 K. Another order, even of nearly the same energy, can halve or double a heavy mass.", "Values are capped at 50 mₑ. A heavier mass is only rough, and the interpolation's noise can make it far too light.", "These masses can depend strongly on the U, and with the same U two codes differed by a quarter in one of our tests. Real carriers in such a crystal may hop as small polarons, which are left out.", "Coordinates of k are in the reciprocal axes of the conventional cell.", "The remaining notes are on the crystal's structure and ground state.", "In our tests on UO₂, CeO₂ and CeF₃, the gap in r²SCAN+U was about 1 to 3 eV too narrow (against the measured gaps in Chen and Kaltsoyannis, J. Phys. Chem. C 126, 11426, 2022; Lukens et al., Chemical Science, 2023; and Itoh et al., Journal of Luminescence, 2009).", "r²SCAN+U can choose the wrong magnetic order, or give one to a crystal that really has none."], "caution": "Some of these results are doubtful; see the notes after them.", "values": {"electron_mass_mₑ": "over 50", "electron_masses_by_direction_mₑ": {"at 7° from [101]": "over 50", "along b": "over 50", "at 6° from [10−1]": "over 50"}, "electron_density_of_states_mass_mₑ": 38, "effective_density_of_conduction_states_at_300_K_per_cm3": 5.8e+21, "conduction_bottom_at": "zone-boundary point k = (0.5, 0, 0)", "distance_to_the_next_conduction_band_of_its_spin_eV": 0.0, "distance_to_the_conduction_bottom_of_the_other_spin_eV": 0.89, "hole_mass_mₑ": "over 50", "hole_masses_by_direction_mₑ": {"along c": "over 50", "along b": "over 50", "normal to the bc plane": "over 50"}, "hole_density_of_states_mass_mₑ": 23, "effective_density_of_valence_states_at_300_K_per_cm3": 2.7e+21, "valence_top_at": "Γ", "distance_to_the_next_valence_band_of_its_spin_eV": 0.0, "distance_to_the_valence_top_of_the_other_spin_eV": 2.25}, "structure": {"cell": {"a": 10.279, "b": 8.631, "c": 10.451, "beta": 118.59}, "sites": [["Rb", "4e", 0.2154, 0.1853, 0.189], ["Ce", "4e", 0.2658, 0.6595, 0.0343], ["H", "4e", 0.2761, 0.5178, 0.4232], ["H", "4e", 0.4023, 0.4951, 0.5825], ["S", "4e", 0.0516, 0.6318, 0.1769], ["S", "4e", 0.4792, 0.6862, 0.8905], ["O", "4e", 0.0546, 0.7447, 0.0709], ["O", "4e", 0.0692, 0.7112, 0.3089], ["O", "4e", 0.0918, 0.0496, 0.3897], ["O", "4e", 0.1779, 0.5239, 0.2141], ["O", "4e", 0.3051, 0.5415, 0.5248], ["O", "4e", 0.3317, 0.6107, 0.8305], ["O", "4e", 0.4084, 0.0795, 0.6086], ["O", "4e", 0.4684, 0.68, 0.2963], ["O", "4e", 0.4807, 0.2389, 0.4609]], "relaxed_in": "r²SCAN+U (U = 1 eV on Ce)", "starting_structure": "a measured one from the Crystallography Open Database"}, "ground_state": {"method": "r²SCAN+U", "program": "dft", "energy_above_hull_meV_per_atom": 0, "magnetic_order": "ferromagnetic", "kind_of_order_is_decided_in_this_method": false}, "notes_on_the_results": {"notes": ["Electrons, whose edge lies at the zone-boundary point k = (0.5, 0, 0): 610 mₑ at 7° from [101], 980 along b and 2700 at 6° from [10−1], with a harmonic mean of 990. Their density-of-states mass, that of one band with both spins which would hold as many carriers as all their valleys do, is 37.6 mₑ. At the edge's own wavevector, the next band of its spin lies 0.01 eV higher. Among the states within 0.1 eV of the edge, that vertical distance falls to zero. The other spin's edge lies about 0.89 eV higher.", "The valence band comes within 0.02 eV of its top at the zone-boundary point k = (0.5, 0, 0) too.", "Holes, whose edge lies at Γ: 140 mₑ along c, 1700 along b and 2500 normal to the bc plane, with a harmonic mean of 370. Their band comes within 0.02 eV of that edge at the zone-boundary point k = (0.5, 0, 0), where the gap counts as direct. Their density-of-states mass, that of one band with both spins which would hold as many carriers as all their valleys do, is 22.8 mₑ. At the edge's own wavevector, the next band of its spin lies 0.01 eV lower. Among the states within 0.1 eV of the edge, that vertical distance falls to zero. The other spin's edge lies about 2.25 eV lower.", "The gap of these bands, 2.02 eV, is well under HSE06's, 4.80, so their edges may be other states than the real ones, or have other shapes.", "The conduction band may be cerium's 4f, which r²SCAN misplaces.", "The interpolation failed our checks on a uniform k-mesh of 64 points, so these masses are from one of 192, with any finer points near the band edges.", "The remaining notes are on the crystal's structure and ground state.", "The magnetic order is undecided, since the lowest states are too close to rank with confidence."], "on_the_method": {"known_error": "We have no test on magnets or on bands as narrow as its electrons' and holes', whose masses depend strongly on the functional and the U, and whose real carriers often hop as small polarons."}}, "run_times": {"this_property": ["r²SCAN+U single point with band energies, 9 runs (60 atoms, 60 k-points, spin-polarised): from 3.4 min (bands at 26 k-points) to 14 min (bands at 320 k-points) on 16 vCPUs (AMD EPYC), summing to 77 min.", "BoltzTraP2, band interpolation and Boltzmann transport, 2 runs (60 atoms, 16 bands): 3 s (26 irreducible k-points) and 4 s (65 irreducible k-points) on 4 vCPUs (AMD EPYC).", "Together these used 20 vCPU-hours."]}}